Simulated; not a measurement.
{"formula": "C12H10I3N2Sb", "space_group": "P-1", "property": "band gap", "method": {"name": "HSE06, without phonons or spin–orbit coupling, but for the values that name the coupling", "program": "dft", "known_error": "In our tests on 150 semiconductors to which it gave 1 to 4 eV, HSE06 missed the measured gap by 0.3 eV on average, and was up to about 1 eV too narrow in ionic ones."}, "notes": ["HSE06's band edges were sought on its k-mesh, at points where the ground state's bands lie at or near their edges, and where its own levels pointed to a narrower gap. So a place that symmetry doesn't fix is usually taken from those bands, and is only rough.", "The change that spin–orbit coupling makes to the gap is from HSE06 made self-consistent with it.", "HSE06's band edges weren't searched for again with the coupling, so its gap with that may really be narrower.", "In our tests on 16 gaps under 4 eV, HSE06 with the coupling was 0.2 eV narrower than measured on average, and it can be 1 eV narrower in an ionic crystal.", "Coordinates of k are in the reciprocal axes of the conventional cell."], "caution": "The crystal's structure or ground state is in some doubt; see the notes after the results.", "structure": {"cell": {"a": 8.898, "b": 9.587, "c": 10.65, "alpha": 67.35, "beta": 85.68, "gamma": 78.68}, "sites": [["N", "2i", 0.1113, 0.0924, 0.2318], ["N", "2i", 0.2176, 0.2657, 0.778], ["H", "2i", 0.0737, 0.7618, 0.7296], ["H", "2i", 0.0804, 0.4257, 0.2733], ["H", "2i", 0.0655, 0.3234, 0.914], ["H", "2i", 0.2092, 0.5112, 0.9351], ["H", "2i", 0.3094, 0.9591, 0.1961], ["H", "2i", 0.3197, 0.4918, 0.2762], ["H", "2i", 0.3818, 0.2227, 0.6434], ["H", "2i", 0.413, 0.659, 0.8565], ["H", "2i", 0.4782, 0.1379, 0.1881], ["H", "2i", 0.4599, 0.5995, 0.3449], ["C", "2i", 0.0485, 0.2216, 0.2508], ["C", "2i", 0.1349, 0.3263, 0.2511], ["C", "2i", 0.1713, 0.3448, 0.8581], ["C", "2i", 0.2518, 0.449, 0.8697], ["C", "2i", 0.2631, 0.0656, 0.2098], ["C", "2i", 0.293, 0.3007, 0.228], ["C", "2i", 0.3484, 0.2876, 0.7081], ["C", "2i", 0.3565, 0.1666, 0.2051], ["C", "2i", 0.3814, 0.4095, 0.2346], ["C", "2i", 0.3886, 0.4728, 0.7974], ["C", "2i", 0.4364, 0.3878, 0.7154], ["C", "2i", 0.4731, 0.5829, 0.8079], ["Sb", "2i", 0.0421, 0.0901, 0.7685], ["I", "2i", 0.1428, 0.6692, 0.4487], ["I", "2i", 0.2176, 0.8168, 0.0159], ["I", "2i", 0.2532, -0.0014, 0.591]], "relaxed_in": "r²SCAN+rVV10", "starting_structure": "a measured one from the Crystallography Open Database"}, "values": {"band_gap_eV": 2.29, "gap_type": "indirect", "valence_top_at": "near k = (−0.33, 0.42, 0.33)", "conduction_bottom_at": "near k = (0.18, 0.08, −0.15)", "least_direct_gap_eV": 2.34, "least_direct_gap_at": "zone-boundary point k = (0, 0.5, 0.5)", "band_gap_with_spin_orbit_eV": 2.17, "least_direct_gap_with_spin_orbit_eV": 2.22}, "ground_state": {"method": "r²SCAN+rVV10", "program": "dft", "energy_above_hull_meV_per_atom": 219, "band_gap_eV": 1.7, "band_gap_with_spin_orbit_eV": 1.6, "magnetic_order": "none"}, "notes_on_the_results": {"notes": ["The remaining notes are on the crystal's structure and ground state.", "The ground state's band edges weren't searched for again with spin–orbit coupling, so its gap with that may be too wide."]}, "run_times": {"this_property": ["HSE06 single point with band energies, 2 runs (56 atoms): 36 s (8 k-points, bands at 2 k-points) and 47 s (12 k-points, bands at 9 k-points) on 32 vCPUs (AMD EPYC).", "HSE06+SOC single point with band energies (56 atoms, 8 k-points, bands at 2 k-points): 3.1 min on 32 vCPUs (AMD EPYC).", "Together these used 2.4 vCPU-hours."]}}